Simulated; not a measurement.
{"material": "amorphous Sr₀.₈Mg₀.₂O₁ on 4H-SiC", "family": "amorphous insulators on GaN and silicon carbide", "design": {"channel": "4H-SiC", "host": "Sr", "guest": "Mg", "share": 0.2, "nitrogen": 0}, "what": "one periodic stack of amorphous Sr₀.₈Mg₀.₂O₁ and 4H-SiC(0001), with two interfaces", "formula": "Mg10Sr40C120H24O62Si120", "method": "Quenched from the melt with the learned potential PET-MAD, and partly relaxed in r²SCAN with the channel's inner planes held. The barriers use this stack's line-up, HSE06 edges for the channel, and dielectric-dependent PBE0 edges for the vibrating glass. The channel is two mirrored halves, whose backs are capped with hydrogen and face each other across a gap.", "check_against_measurements": {"summary": "Barriers for holes were compared with 18 photoemission values from three groups, mostly of simple oxides on GaN. A change of insulator within one group's values was 0.63 eV off, against 1.03 eV for predicting no change, but among the metal oxides alone it was hardly better than predicting no change. Barriers for electrons failed the same check (1.6 eV off, no better than no change), and oxynitrides, the interface's own dipole and the other properties are unchecked.", "properties": {"barrier for holes": {"bar": "missed, with an error in a change of 0.63 eV, where 0.5 was allowed and predicting no change gives 1.03", "least_change_taken_as_resolved": "0.65 eV"}}, "failed": {"barrier for electrons": "an error in a change of 1.63 eV, against a bar of 0.50 and 1.60 for predicting no change"}}, "known_limit": "Against 12 measured cases on GaN and SiC, ten of this method's conduction edges were within about 0.8 eV, as often high as low. MgO's was about 3 eV too low, and that of an oxide of Al and Ti 1.5 eV too high. So a change in the barrier for electrons between insulators was no better than predicting none.", "caveats": ["By our own rule, a cell is partly crystallised if its cations' strongest Bragg peak is over half a perfect crystal's. Glassy ones have 0.15 to 0.4 of it, and some lie between.", "The hybrid's gaps of these glasses can miss those of real films by about 2 eV either way. Silica's is 9.9 eV against a measured 8.9 (Afanas'ev and Stesmans, 2000), and MgO's barriers on GaN are 2.3 eV for holes and 0.1 for electrons, against a measured 1.2 and 2.8 (Supardan and colleagues, 2019)."], "quench_ps": 13.8, "partly_crystallised": false, "strongest_bragg_peak_of_the_cations": 0.22, "barriers_ev": {"electrons": 0.316, "holes": 1.126}, "r2scan_gap_at_one_k_point_ev": 1.208, "largest_force_left_ev_angstrom": 0.107, "structure_from_learned_potential": {"lattice_angstrom": [[9.228, 5.328, 0.0], [-9.228, 5.328, 0.0], [0.0, 0.0, 50.409]], "sites_fractional": [["Si", 0.9997, 0.4999, 0.5448], ["Si", 0.1739, 0.8379, 0.5452], ["Si", 0.998, 0.9972, 0.5352], ["Si", 0.1663, 0.3351, 0.5326], ["Si", 0.3296, 0.668, 0.5453], ["Si", 0.3306, 0.1706, 0.5458], ["Si", 0.4979, 0.4986, 0.5461], ["Si", 0.6682, 0.8294, 0.5442], ["Si", 0.5042, 0.0054, 0.547], ["Si", 0.6669, 0.3338, 0.546], ["Si", 0.8314, 0.6639, 0.547], ["Si", 0.8482, 0.1651, 0.5439], ["C", 0.1655, 0.6677, 0.5316], ["C", 0.3372, 0.0058, 0.5324], ["C", 0.1651, 0.1658, 0.5298], ["C", 0.3344, 0.502, 0.5312], ["C", 0.5003, 0.8341, 0.5329], ["C", 0.4986, 0.3329, 0.5324], ["C", 0.6661, 0.6626, 0.5321], ["C", 0.8315, 0.996, 0.5294], ["C", 0.6752, 0.168, 0.5334], ["C", 0.8335, 0.5007, 0.5324], ["C", 0.001, 0.8311, 0.5323], ["C", 0.0002, 0.336, 0.5294], ["Si", 0.1667, 0.6675, 0.4943], ["Si", 0.3354, 0.0014, 0.4947], ["Si", 0.1673, 0.1661, 0.4918], ["Si", 0.3351, 0.5021, 0.493], ["Si", 0.4995, 0.8339, 0.4949], ["Si", 0.5007, 0.3333, 0.4947], ["Si", 0.6664, 0.6648, 0.4946], ["Si", 0.8314, 0.9989, 0.4924], ["Si", 0.6677, 0.1667, 0.495], ["Si", 0.8327, 0.5003, 0.4947], ["Si", 0.9995, 0.8313, 0.4935], ["Si", 0.9985, 0.3344, 0.4923], ["C", 0.1667, 0.5, 0.4813], ["C", 0.3333, 0.8333, 0.4813], ["C", 0.1667, 1.0, 0.4813], ["C", 0.3333, 0.3333, 0.4813], ["C", 0.5, 0.6667, 0.4813], ["C", 0.5, 0.1667, 0.4813], ["C", 0.6667, 0.5, 0.4813], ["C", 0.8333, 0.8333, 0.4813], ["C", 0.6667, 1.0, 0.4813], ["C", 0.8333, 0.3333, 0.4813], ["C", 0.0, 0.6667, 0.4813], ["C", 0.0, 0.1667, 0.4813], ["Si", 0.1667, 0.5, 0.4437], ["Si", 0.3333, 0.8333, 0.4437], ["Si", 0.1667, 1.0, 0.4437], ["Si", 0.3333, 0.3333, 0.4437], ["Si", 0.5, 0.6667, 0.4437], ["Si", 0.5, 0.1667, 0.4437], ["Si", 0.6667, 0.5, 0.4437], ["Si", 0.8333, 0.8333, 0.4437], ["Si", 0.6667, 1.0, 0.4437], ["Si", 0.8333, 0.3333, 0.4437], ["Si", 0.0, 0.6667, 0.4437], ["Si", 0.0, 0.1667, 0.4437], ["C", 0.1667, 0.6667, 0.4312], ["C", 0.3333, 0.0, 0.4312], ["C", 0.1667, 0.1667, 0.4312], ["C", 0.3333, 0.5, 0.4312], ["C", 0.5, 0.8333, 0.4312], ["C", 0.5, 0.3333, 0.4312], ["C", 0.6667, 0.6667, 0.4312], ["C", 0.8333, 0.0, 0.4312], ["C", 0.6667, 0.1667, 0.4312], ["C", 0.8333, 0.5, 0.4312], ["C", 0.0, 0.8333, 0.4312], ["C", 0.0, 0.3333, 0.4312], ["Si", 0.1667, 0.6667, 0.3938], ["Si", 0.3333, 0.0, 0.3938], ["Si", 0.1667, 0.1667, 0.3938], ["Si", 0.3333, 0.5, 0.3938], ["Si", 0.5, 0.8333, 0.3938], ["Si", 0.5, 0.3333, 0.3938], ["Si", 0.6667, 0.6667, 0.3938], ["Si", 0.8333, 0.0, 0.3938], ["Si", 0.6667, 0.1667, 0.3938], ["Si", 0.8333, 0.5, 0.3938], ["Si", 0.0, 0.8333, 0.3938], ["Si", 0.0, 0.3333, 0.3938], ["C", 1.0, 0.5, 0.3814], ["C", 0.1667, 0.8333, 0.3814], ["C", 0.0, 0.0, 0.3814], ["C", 0.1667, 0.3333, 0.3814], ["C", 0.3333, 0.6667, 0.3814], ["C", 0.3333, 0.1667, 0.3814], ["C", 0.5, 0.5, 0.3814], ["C", 0.6667, 0.8333, 0.3814], ["C", 0.5, 1.0, 0.3814], ["C", 0.6667, 0.3333, 0.3814], ["C", 0.8333, 0.6667, 0.3814], ["C", 0.8333, 0.1667, 0.3814], ["Si", 1.0, 0.5, 0.3438], ["Si", 0.1667, 0.8333, 0.3438], ["Si", 0.0, 0.0, 0.3438], ["Si", 0.1667, 0.3333, 0.3438], ["Si", 0.3333, 0.6667, 0.3438], ["Si", 0.3333, 0.1667, 0.3438], ["Si", 0.5, 0.5, 0.3438], ["Si", 0.6667, 0.8333, 0.3438], ["Si", 0.5, 1.0, 0.3438], ["Si", 0.6667, 0.3333, 0.3438], ["Si", 0.8333, 0.6667, 0.3438], ["Si", 0.8333, 0.1667, 0.3438], ["C", 0.1667, 0.6667, 0.3313], ["C", 0.3333, 0.0, 0.3313], ["C", 0.1667, 0.1667, 0.3313], ["C", 0.3333, 0.5, 0.3313], ["C", 0.5, 0.8333, 0.3313], ["C", 0.5, 0.3333, 0.3313], ["C", 0.6667, 0.6667, 0.3313], ["C", 0.8333, 0.0, 0.3313], ["C", 0.6667, 0.1667, 0.3313], ["C", 0.8333, 0.5, 0.3313], ["C", 0.0, 0.8333, 0.3313], ["C", 0.0, 0.3333, 0.3313], ["H", 0.1667, 0.6667, 0.3101], ["H", 0.3333, 0.0, 0.3101], ["H", 0.1667, 0.1667, 0.3101], ["H", 0.3333, 0.5, 0.3101], ["H", 0.5, 0.8333, 0.3101], ["H", 0.5, 0.3333, 0.3101], ["H", 0.6667, 0.6667, 0.3101], ["H", 0.8333, 0.0, 0.3101], ["H", 0.6667, 0.1667, 0.3101], ["H", 0.8333, 0.5, 0.3101], ["H", 0.0, 0.8333, 0.3101], ["H", 0.0, 0.3333, 0.3101], ["Si", 0.0027, 0.5061, 0.9988], ["Si", 0.1698, 0.8446, 0.9986], ["Si", 0.9949, 0.9981, 0.0084], ["Si", 0.1656, 0.3377, 0.9982], ["Si", 0.3311, 0.6738, 0.9993], ["Si", 0.3357, 0.1694, 0.0013], ["Si", 0.5002, 0.503, 0.0083], ["Si", 0.6599, 0.8319, 0.9971], ["Si", 0.501, 0.0067, 0.9984], ["Si", 0.6662, 0.3371, 0.9983], ["Si", 0.8339, 0.6675, 0.997], ["Si", 0.8377, 0.1697, 0.9977], ["C", 0.1665, 0.6741, 0.0122], ["C", 0.3353, 0.0046, 0.0131], ["C", 0.1643, 0.1687, 0.012], ["C", 0.3316, 0.503, 0.0122], ["C", 0.5, 0.8375, 0.0116], ["C", 0.5009, 0.336, 0.0138], ["C", 0.6689, 0.6707, 0.0117], ["C", 0.8273, 0.998, 0.012], ["C", 0.67, 0.1713, 0.0113], ["C", 0.833, 0.5032, 0.0113], ["C", 0.9976, 0.8321, 0.0127], ["C", 0.0022, 0.3371, 0.0119], ["Si", 0.1669, 0.6686, 0.0494], ["Si", 0.3341, 0.9999, 0.0499], ["Si", 0.1664, 0.1675, 0.0505], ["Si", 0.3318, 0.5007, 0.0505], ["Si", 0.4999, 0.8346, 0.0492], ["Si", 0.501, 0.3329, 0.051], ["Si", 0.6681, 0.6682, 0.0502], ["Si", 0.8308, 0.9997, 0.0503], ["Si", 0.6678, 0.168, 0.0489], ["Si", 0.8334, 0.5002, 0.049], ["Si", 0.9997, 0.8316, 0.0505], ["Si", 1.0, 0.3343, 0.0493], ["C", 0.1667, 0.5, 0.0623], ["C", 0.3333, 0.8333, 0.0623], ["C", 0.1667, 1.0, 0.0623], ["C", 0.3333, 0.3333, 0.0623], ["C", 0.5, 0.6667, 0.0623], ["C", 0.5, 0.1667, 0.0623], ["C", 0.6667, 0.5, 0.0623], ["C", 0.8333, 0.8333, 0.0623], ["C", 0.6667, 1.0, 0.0623], ["C", 0.8333, 0.3333, 0.0623], ["C", 0.0, 0.6667, 0.0623], ["C", 0.0, 0.1667, 0.0623], ["Si", 0.1667, 0.5, 0.0999], ["Si", 0.3333, 0.8333, 0.0999], ["Si", 0.1667, 1.0, 0.0999], ["Si", 0.3333, 0.3333, 0.0999], ["Si", 0.5, 0.6667, 0.0999], ["Si", 0.5, 0.1667, 0.0999], ["Si", 0.6667, 0.5, 0.0999], ["Si", 0.8333, 0.8333, 0.0999], ["Si", 0.6667, 1.0, 0.0999], ["Si", 0.8333, 0.3333, 0.0999], ["Si", 0.0, 0.6667, 0.0999], ["Si", 0.0, 0.1667, 0.0999], ["C", 0.1667, 0.6667, 0.1124], ["C", 0.3333, 0.0, 0.1124], ["C", 0.1667, 0.1667, 0.1124], ["C", 0.3333, 0.5, 0.1124], ["C", 0.5, 0.8333, 0.1124], ["C", 0.5, 0.3333, 0.1124], ["C", 0.6667, 0.6667, 0.1124], ["C", 0.8333, 0.0, 0.1124], ["C", 0.6667, 0.1667, 0.1124], ["C", 0.8333, 0.5, 0.1124], ["C", 0.0, 0.8333, 0.1124], ["C", 0.0, 0.3333, 0.1124], ["Si", 0.1667, 0.6667, 0.1499], ["Si", 0.3333, 0.0, 0.1499], ["Si", 0.1667, 0.1667, 0.1499], ["Si", 0.3333, 0.5, 0.1499], ["Si", 0.5, 0.8333, 0.1499], ["Si", 0.5, 0.3333, 0.1499], ["Si", 0.6667, 0.6667, 0.1499], ["Si", 0.8333, 0.0, 0.1499], ["Si", 0.6667, 0.1667, 0.1499], ["Si", 0.8333, 0.5, 0.1499], ["Si", 0.0, 0.8333, 0.1499], ["Si", 0.0, 0.3333, 0.1499], ["C", 1.0, 0.5, 0.1622], ["C", 0.1667, 0.8333, 0.1622], ["C", 0.0, 0.0, 0.1622], ["C", 0.1667, 0.3333, 0.1622], ["C", 0.3333, 0.6667, 0.1622], ["C", 0.3333, 0.1667, 0.1622], ["C", 0.5, 0.5, 0.1622], ["C", 0.6667, 0.8333, 0.1622], ["C", 0.5, 1.0, 0.1622], ["C", 0.6667, 0.3333, 0.1622], ["C", 0.8333, 0.6667, 0.1622], ["C", 0.8333, 0.1667, 0.1622], ["Si", 1.0, 0.5, 0.1998], ["Si", 0.1667, 0.8333, 0.1998], ["Si", 0.0, 0.0, 0.1998], ["Si", 0.1667, 0.3333, 0.1998], ["Si", 0.3333, 0.6667, 0.1998], ["Si", 0.3333, 0.1667, 0.1998], ["Si", 0.5, 0.5, 0.1998], ["Si", 0.6667, 0.8333, 0.1998], ["Si", 0.5, 1.0, 0.1998], ["Si", 0.6667, 0.3333, 0.1998], ["Si", 0.8333, 0.6667, 0.1998], ["Si", 0.8333, 0.1667, 0.1998], ["C", 0.1667, 0.6667, 0.2123], ["C", 0.3333, 0.0, 0.2123], ["C", 0.1667, 0.1667, 0.2123], ["C", 0.3333, 0.5, 0.2123], ["C", 0.5, 0.8333, 0.2123], ["C", 0.5, 0.3333, 0.2123], ["C", 0.6667, 0.6667, 0.2123], ["C", 0.8333, 0.0, 0.2123], ["C", 0.6667, 0.1667, 0.2123], ["C", 0.8333, 0.5, 0.2123], ["C", 0.0, 0.8333, 0.2123], ["C", 0.0, 0.3333, 0.2123], ["H", 0.1667, 0.6667, 0.2335], ["H", 0.3333, 0.0, 0.2335], ["H", 0.1667, 0.1667, 0.2335], ["H", 0.3333, 0.5, 0.2335], ["H", 0.5, 0.8333, 0.2335], ["H", 0.5, 0.3333, 0.2335], ["H", 0.6667, 0.6667, 0.2335], ["H", 0.8333, 0.0, 0.2335], ["H", 0.6667, 0.1667, 0.2335], ["H", 0.8333, 0.5, 0.2335], ["H", 0.0, 0.8333, 0.2335], ["H", 0.0, 0.3333, 0.2335], ["O", 0.0455, 0.0463, 0.7694], ["Sr", 0.4392, 0.4397, 0.9444], ["Sr", 0.5384, 0.7816, 0.8331], ["O", 0.1429, 0.6857, 0.6765], ["Sr", 0.7524, 0.7591, 0.9278], ["O", 0.8379, 0.6784, 0.9653], ["Sr", 0.8624, 0.9327, 0.7186], ["Sr", 0.6536, 0.1295, 0.7931], ["O", 0.6969, 0.8414, 0.5753], ["O", 0.8408, 0.6695, 0.5792], ["O", 0.0391, 0.4804, 0.8458], ["O", 0.4194, 0.7108, 0.645], ["Mg", 0.3261, 0.8461, 0.796], ["Sr", 0.1919, 0.4025, 0.5926], ["Sr", 0.2084, 0.7205, 0.8629], ["O", 0.0771, 0.3664, 0.7697], ["O", 0.3355, 0.0353, 0.7813], ["Sr", 0.22, 0.0431, 0.8879], ["O", 0.3192, 0.8756, 0.722], ["O", 0.9994, 0.4763, 0.5764], ["O", 0.0461, 0.4907, 0.9152], ["O", 0.8558, 0.1606, 0.9666], ["Sr", 0.2089, 0.5052, 0.6631], ["Sr", 0.9032, 0.9297, 0.8661], ["O", 0.6318, 0.8398, 0.8846], ["Sr", 0.6342, 0.4812, 0.772], ["O", 0.9902, 0.3261, 0.6968], ["Mg", 0.5246, 0.3161, 0.8963], ["O", 0.6635, 0.3369, 0.5779], ["O", 0.6861, 0.6355, 0.8139], ["Sr", 0.3453, 0.5304, 0.7698], ["Sr", 0.5366, 0.0395, 0.8766], ["O", 0.9894, 0.9116, 0.9127], ["O", 0.3234, 0.3177, 0.8035], ["O", 0.6621, 0.935, 0.6935], ["Sr", 0.0346, 0.6711, 0.6073], ["Sr", 0.8406, 0.1802, 0.6617], ["O", 0.0122, 0.5109, 0.9671], ["O", 0.601, 0.2009, 0.913], ["Sr", 0.4231, 0.8867, 0.674], ["Mg", 0.9432, 0.1566, 0.7742], ["O", 0.4023, 0.9114, 0.8333], ["O", 0.3101, 0.8769, 0.9014], ["O", 0.3928, 0.3379, 0.7459], ["O", 0.8375, 0.0842, 0.8102], ["O", 0.3479, 0.5653, 0.9185], ["Sr", 0.1162, 0.0899, 0.9477], ["Mg", 0.489, 0.6273, 0.8896], ["O", 0.1777, 0.8444, 0.5768], ["Sr", 0.8769, 0.5453, 0.6825], ["O", 0.4532, 0.2139, 0.8616], ["Sr", 0.6336, 0.4873, 0.6096], ["Sr", 0.9296, 0.6065, 0.8235], ["Sr", 0.563, 0.5362, 0.7081], ["O", 0.4943, 0.0148, 0.9666], ["Sr", 0.1086, 0.9098, 0.6729], ["Sr", 0.077, 0.3027, 0.8237], ["Sr", 0.3919, 0.1375, 0.7151], ["O", 0.5929, 0.5251, 0.9018], ["Sr", 0.9183, 0.9649, 0.6009], ["Mg", 0.572, 0.3071, 0.6647], ["O", 0.1211, 0.6999, 0.7892], ["Sr", 0.7741, 0.8526, 0.786], ["O", 0.505, 0.014, 0.5792], ["Mg", 0.1777, 0.5079, 0.9446], ["Mg", 0.0096, 0.5141, 0.7702], ["O", 0.3432, 0.1883, 0.97], ["Sr", 0.819, 0.3056, 0.7295], ["Sr", 0.4824, 0.4311, 0.8396], ["O", 0.4767, 0.4979, 0.5777], ["O", 0.2923, 0.1791, 0.5765], ["Sr", 0.1186, 0.8537, 0.7509], ["O", 0.0483, 0.3465, 0.63], ["O", 0.5636, 0.4887, 0.6589], ["O", 0.3162, 0.6514, 0.5769], ["O", 0.1346, 0.0646, 0.7112], ["O", 0.0642, 0.8395, 0.8493], ["O", 0.3764, 0.5697, 0.8566], ["Sr", 0.3186, 0.0403, 0.6092], ["O", 0.3223, 0.6641, 0.9676], ["O", 0.6518, 0.8194, 0.9654], ["Sr", 0.4611, 0.8356, 0.9341], ["O", 0.0045, 0.5829, 0.7341], ["O", 0.9101, 0.1658, 0.5735], ["O", 0.6437, 0.3361, 0.9666], ["O", 0.1633, 0.8726, 0.9676], ["Sr", 0.5293, 0.8516, 0.7364], ["Sr", 0.6681, 0.7717, 0.659], ["O", 0.7981, 0.3947, 0.7816], ["O", 0.0721, 0.8969, 0.6267], ["Sr", 0.0553, 0.7153, 0.9318], ["O", 0.3478, 0.2229, 0.9202], ["O", 0.7614, 0.0745, 0.7539], ["O", 0.6713, 0.7005, 0.7477], ["O", 0.6403, 0.3443, 0.7045], ["O", 0.7464, 0.3558, 0.6433], ["O", 0.754, 0.9816, 0.6298], ["Sr", 0.1586, 0.2998, 0.7231], ["Mg", 0.2701, 0.1843, 0.773], ["O", 0.4059, 0.1014, 0.6635], ["Sr", 0.5172, 0.8256, 0.6038], ["Sr", 0.1493, 0.4049, 0.8834], ["Sr", 0.261, 0.0596, 0.8271], ["O", 0.8474, 0.7543, 0.6885], ["O", 0.1032, 0.1686, 0.8612], ["Sr", 0.8021, 0.2573, 0.6038], ["Sr", 0.824, 0.3187, 0.9373], ["Mg", 0.1878, 0.6587, 0.7142], ["Mg", 0.4757, 0.1627, 0.9452], ["O", 0.3267, 0.5798, 0.7197], ["O", 0.183, 0.3448, 0.966], ["O", 0.4766, 0.7948, 0.7859]]}, "structure_after_r2scan": {"lattice_angstrom": [[9.228, 5.328, 0.0], [-9.228, 5.328, 0.0], [0.0, 0.0, 50.409]], "sites_fractional": [["Si", 0.0015, 0.4999, 0.545], ["Si", 0.1729, 0.8371, 0.5447], ["Si", 0.9967, 0.9965, 0.5356], ["Si", 0.1647, 0.3338, 0.5351], ["Si", 0.3308, 0.6688, 0.5445], ["Si", 0.333, 0.1704, 0.5456], ["Si", 0.4987, 0.4992, 0.5455], ["Si", 0.6714, 0.8309, 0.5443], ["Si", 0.5026, 0.0027, 0.5465], ["Si", 0.6672, 0.3318, 0.5455], ["Si", 0.8288, 0.6606, 0.5466], ["Si", 0.8413, 0.1622, 0.5435], ["C", 0.1657, 0.6675, 0.5313], ["C", 0.3363, 0.0047, 0.5321], ["C", 0.1654, 0.1656, 0.5303], ["C", 0.3332, 0.5004, 0.5312], ["C", 0.502, 0.8339, 0.5326], ["C", 0.4998, 0.3334, 0.5322], ["C", 0.6659, 0.6629, 0.5318], ["C", 0.8319, 0.9963, 0.529], ["C", 0.6717, 0.1661, 0.5327], ["C", 0.8341, 0.499, 0.5322], ["C", 0.9993, 0.8302, 0.5324], ["C", 0.9993, 0.3342, 0.53], ["Si", 0.1666, 0.6674, 0.4943], ["Si", 0.3354, 0.0013, 0.4947], ["Si", 0.1672, 0.1662, 0.4921], ["Si", 0.3341, 0.5012, 0.4932], ["Si", 0.5, 0.8337, 0.4949], ["Si", 0.501, 0.3333, 0.4947], ["Si", 0.6663, 0.6647, 0.4946], ["Si", 0.8315, 0.9987, 0.4924], ["Si", 0.6671, 0.1663, 0.4949], ["Si", 0.833, 0.4999, 0.4948], ["Si", 0.9989, 0.8313, 0.4936], ["Si", 0.9989, 0.3344, 0.4927], ["C", 0.1667, 0.5, 0.4813], ["C", 0.3333, 0.8333, 0.4813], ["C", 0.1667, 1.0, 0.4813], ["C", 0.3333, 0.3333, 0.4813], ["C", 0.5, 0.6667, 0.4813], ["C", 0.5, 0.1667, 0.4813], ["C", 0.6667, 0.5, 0.4813], ["C", 0.8333, 0.8333, 0.4813], ["C", 0.6667, 1.0, 0.4813], ["C", 0.8333, 0.3333, 0.4813], ["C", 0.0, 0.6667, 0.4813], ["C", 0.0, 0.1667, 0.4813], ["Si", 0.1667, 0.5, 0.4437], ["Si", 0.3333, 0.8333, 0.4437], ["Si", 0.1667, 1.0, 0.4437], ["Si", 0.3333, 0.3333, 0.4437], ["Si", 0.5, 0.6667, 0.4437], ["Si", 0.5, 0.1667, 0.4437], ["Si", 0.6667, 0.5, 0.4437], ["Si", 0.8333, 0.8333, 0.4437], ["Si", 0.6667, 1.0, 0.4437], ["Si", 0.8333, 0.3333, 0.4437], ["Si", 0.0, 0.6667, 0.4437], ["Si", 0.0, 0.1667, 0.4437], ["C", 0.1667, 0.6667, 0.4312], ["C", 0.3333, 0.0, 0.4312], ["C", 0.1667, 0.1667, 0.4312], ["C", 0.3333, 0.5, 0.4312], ["C", 0.5, 0.8333, 0.4312], ["C", 0.5, 0.3333, 0.4312], ["C", 0.6667, 0.6667, 0.4312], ["C", 0.8333, 0.0, 0.4312], ["C", 0.6667, 0.1667, 0.4312], ["C", 0.8333, 0.5, 0.4312], ["C", 0.0, 0.8333, 0.4312], ["C", 0.0, 0.3333, 0.4312], ["Si", 0.1667, 0.6667, 0.3938], ["Si", 0.3333, 0.0, 0.3938], ["Si", 0.1667, 0.1667, 0.3938], ["Si", 0.3333, 0.5, 0.3938], ["Si", 0.5, 0.8333, 0.3938], ["Si", 0.5, 0.3333, 0.3938], ["Si", 0.6667, 0.6667, 0.3938], ["Si", 0.8333, 0.0, 0.3938], ["Si", 0.6667, 0.1667, 0.3938], ["Si", 0.8333, 0.5, 0.3938], ["Si", 0.0, 0.8333, 0.3938], ["Si", 0.0, 0.3333, 0.3938], ["C", 1.0, 0.5, 0.3814], ["C", 0.1667, 0.8333, 0.3814], ["C", 0.0, 0.0, 0.3814], ["C", 0.1667, 0.3333, 0.3814], ["C", 0.3333, 0.6667, 0.3814], ["C", 0.3333, 0.1667, 0.3814], ["C", 0.5, 0.5, 0.3814], ["C", 0.6667, 0.8333, 0.3814], ["C", 0.5, 1.0, 0.3814], ["C", 0.6667, 0.3333, 0.3814], ["C", 0.8333, 0.6667, 0.3814], ["C", 0.8333, 0.1667, 0.3814], ["Si", 1.0, 0.5, 0.3438], ["Si", 0.1667, 0.8333, 0.3438], ["Si", 0.0, 0.0, 0.3438], ["Si", 0.1667, 0.3333, 0.3438], ["Si", 0.3333, 0.6667, 0.3438], ["Si", 0.3333, 0.1667, 0.3438], ["Si", 0.5, 0.5, 0.3438], ["Si", 0.6667, 0.8333, 0.3438], ["Si", 0.5, 1.0, 0.3438], ["Si", 0.6667, 0.3333, 0.3438], ["Si", 0.8333, 0.6667, 0.3438], ["Si", 0.8333, 0.1667, 0.3438], ["C", 0.1667, 0.6667, 0.3313], ["C", 0.3333, 0.0, 0.3313], ["C", 0.1667, 0.1667, 0.3313], ["C", 0.3333, 0.5, 0.3313], ["C", 0.5, 0.8333, 0.3313], ["C", 0.5, 0.3333, 0.3313], ["C", 0.6667, 0.6667, 0.3313], ["C", 0.8333, 0.0, 0.3313], ["C", 0.6667, 0.1667, 0.3313], ["C", 0.8333, 0.5, 0.3313], ["C", 0.0, 0.8333, 0.3313], ["C", 0.0, 0.3333, 0.3313], ["H", 0.1667, 0.6667, 0.3101], ["H", 0.3333, 0.0, 0.3101], ["H", 0.1667, 0.1667, 0.3101], ["H", 0.3333, 0.5, 0.3101], ["H", 0.5, 0.8333, 0.3101], ["H", 0.5, 0.3333, 0.3101], ["H", 0.6667, 0.6667, 0.3101], ["H", 0.8333, 0.0, 0.3101], ["H", 0.6667, 0.1667, 0.3101], ["H", 0.8333, 0.5, 0.3101], ["H", 0.0, 0.8333, 0.3101], ["H", 0.0, 0.3333, 0.3101], ["Si", 0.0021, 0.503, 0.9985], ["Si", 0.1692, 0.8429, 0.9989], ["Si", 0.9948, 0.9964, 0.0084], ["Si", 0.1649, 0.3343, 0.9982], ["Si", 0.3303, 0.6715, 0.9991], ["Si", 0.3355, 0.1663, 0.0013], ["Si", 0.5002, 0.5018, 0.0086], ["Si", 0.6601, 0.8295, 0.9974], ["Si", 0.5002, 0.0024, 0.9986], ["Si", 0.6664, 0.3343, 0.9981], ["Si", 0.8339, 0.6646, 0.9976], ["Si", 0.8366, 0.168, 0.9975], ["C", 0.1656, 0.6718, 0.012], ["C", 0.3356, 0.0024, 0.0132], ["C", 0.1647, 0.1665, 0.0121], ["C", 0.3313, 0.5011, 0.0121], ["C", 0.4994, 0.8345, 0.0116], ["C", 0.5007, 0.3347, 0.0134], ["C", 0.6688, 0.6686, 0.0119], ["C", 0.8278, 0.997, 0.0118], ["C", 0.6689, 0.1685, 0.0112], ["C", 0.833, 0.5, 0.0113], ["C", 0.9971, 0.8308, 0.0129], ["C", 0.0016, 0.3349, 0.0117], ["Si", 0.1668, 0.6684, 0.0492], ["Si", 0.3341, 0.9995, 0.0498], ["Si", 0.1663, 0.1669, 0.0505], ["Si", 0.3317, 0.5005, 0.0504], ["Si", 0.4996, 0.8339, 0.0491], ["Si", 0.5011, 0.3327, 0.0509], ["Si", 0.6679, 0.6676, 0.0502], ["Si", 0.8308, 0.9995, 0.0501], ["Si", 0.6679, 0.1677, 0.0488], ["Si", 0.8334, 0.4994, 0.0489], ["Si", 0.9996, 0.8313, 0.0505], ["Si", 0.9998, 0.3338, 0.049], ["C", 0.1667, 0.5, 0.0623], ["C", 0.3333, 0.8333, 0.0623], ["C", 0.1667, 1.0, 0.0623], ["C", 0.3333, 0.3333, 0.0623], ["C", 0.5, 0.6667, 0.0623], ["C", 0.5, 0.1667, 0.0623], ["C", 0.6667, 0.5, 0.0623], ["C", 0.8333, 0.8333, 0.0623], ["C", 0.6667, 1.0, 0.0623], ["C", 0.8333, 0.3333, 0.0623], ["C", 0.0, 0.6667, 0.0623], ["C", 0.0, 0.1667, 0.0623], ["Si", 0.1667, 0.5, 0.0999], ["Si", 0.3333, 0.8333, 0.0999], ["Si", 0.1667, 1.0, 0.0999], ["Si", 0.3333, 0.3333, 0.0999], ["Si", 0.5, 0.6667, 0.0999], ["Si", 0.5, 0.1667, 0.0999], ["Si", 0.6667, 0.5, 0.0999], ["Si", 0.8333, 0.8333, 0.0999], ["Si", 0.6667, 1.0, 0.0999], ["Si", 0.8333, 0.3333, 0.0999], ["Si", 0.0, 0.6667, 0.0999], ["Si", 0.0, 0.1667, 0.0999], ["C", 0.1667, 0.6667, 0.1124], ["C", 0.3333, 0.0, 0.1124], ["C", 0.1667, 0.1667, 0.1124], ["C", 0.3333, 0.5, 0.1124], ["C", 0.5, 0.8333, 0.1124], ["C", 0.5, 0.3333, 0.1124], ["C", 0.6667, 0.6667, 0.1124], ["C", 0.8333, 0.0, 0.1124], ["C", 0.6667, 0.1667, 0.1124], ["C", 0.8333, 0.5, 0.1124], ["C", 0.0, 0.8333, 0.1124], ["C", 0.0, 0.3333, 0.1124], ["Si", 0.1667, 0.6667, 0.1499], ["Si", 0.3333, 0.0, 0.1499], ["Si", 0.1667, 0.1667, 0.1499], ["Si", 0.3333, 0.5, 0.1499], ["Si", 0.5, 0.8333, 0.1499], ["Si", 0.5, 0.3333, 0.1499], ["Si", 0.6667, 0.6667, 0.1499], ["Si", 0.8333, 0.0, 0.1499], ["Si", 0.6667, 0.1667, 0.1499], ["Si", 0.8333, 0.5, 0.1499], ["Si", 0.0, 0.8333, 0.1499], ["Si", 0.0, 0.3333, 0.1499], ["C", 1.0, 0.5, 0.1622], ["C", 0.1667, 0.8333, 0.1622], ["C", 0.0, 0.0, 0.1622], ["C", 0.1667, 0.3333, 0.1622], ["C", 0.3333, 0.6667, 0.1622], ["C", 0.3333, 0.1667, 0.1622], ["C", 0.5, 0.5, 0.1622], ["C", 0.6667, 0.8333, 0.1622], ["C", 0.5, 1.0, 0.1622], ["C", 0.6667, 0.3333, 0.1622], ["C", 0.8333, 0.6667, 0.1622], ["C", 0.8333, 0.1667, 0.1622], ["Si", 1.0, 0.5, 0.1998], ["Si", 0.1667, 0.8333, 0.1998], ["Si", 0.0, 0.0, 0.1998], ["Si", 0.1667, 0.3333, 0.1998], ["Si", 0.3333, 0.6667, 0.1998], ["Si", 0.3333, 0.1667, 0.1998], ["Si", 0.5, 0.5, 0.1998], ["Si", 0.6667, 0.8333, 0.1998], ["Si", 0.5, 1.0, 0.1998], ["Si", 0.6667, 0.3333, 0.1998], ["Si", 0.8333, 0.6667, 0.1998], ["Si", 0.8333, 0.1667, 0.1998], ["C", 0.1667, 0.6667, 0.2123], ["C", 0.3333, 0.0, 0.2123], ["C", 0.1667, 0.1667, 0.2123], ["C", 0.3333, 0.5, 0.2123], ["C", 0.5, 0.8333, 0.2123], ["C", 0.5, 0.3333, 0.2123], ["C", 0.6667, 0.6667, 0.2123], ["C", 0.8333, 0.0, 0.2123], ["C", 0.6667, 0.1667, 0.2123], ["C", 0.8333, 0.5, 0.2123], ["C", 0.0, 0.8333, 0.2123], ["C", 0.0, 0.3333, 0.2123], ["H", 0.1667, 0.6667, 0.2335], ["H", 0.3333, 0.0, 0.2335], ["H", 0.1667, 0.1667, 0.2335], ["H", 0.3333, 0.5, 0.2335], ["H", 0.5, 0.8333, 0.2335], ["H", 0.5, 0.3333, 0.2335], ["H", 0.6667, 0.6667, 0.2335], ["H", 0.8333, 0.0, 0.2335], ["H", 0.6667, 0.1667, 0.2335], ["H", 0.8333, 0.5, 0.2335], ["H", 0.0, 0.8333, 0.2335], ["H", 0.0, 0.3333, 0.2335], ["O", 0.0207, 0.9902, 0.7688], ["Sr", 0.4409, 0.4239, 0.9452], ["Sr", 0.5254, 0.7541, 0.8343], ["O", 0.1215, 0.6302, 0.6767], ["Sr", 0.7491, 0.7437, 0.9288], ["O", 0.8385, 0.6726, 0.9659], ["Sr", 0.8333, 0.8688, 0.7168], ["Sr", 0.6236, 0.0676, 0.7916], ["O", 0.706, 0.8473, 0.5753], ["O", 0.8304, 0.6555, 0.5787], ["O", 0.0304, 0.4383, 0.8469], ["O", 0.3739, 0.6336, 0.6381], ["Mg", 0.3002, 0.7892, 0.7967], ["Sr", 0.2435, 0.444, 0.6004], ["Sr", 0.1863, 0.6786, 0.8675], ["O", 0.05, 0.3066, 0.7692], ["O", 0.313, 0.9811, 0.7815], ["Sr", 0.2128, 0.0214, 0.8884], ["O", 0.2979, 0.8185, 0.7219], ["O", 0.0055, 0.4827, 0.5769], ["O", 0.0548, 0.4865, 0.9135], ["O", 0.8511, 0.1582, 0.9662], ["Sr", 0.17, 0.4344, 0.6648], ["Sr", 0.8901, 0.8943, 0.8669], ["O", 0.6266, 0.8165, 0.8849], ["Sr", 0.6253, 0.4264, 0.7675], ["O", 0.9619, 0.2599, 0.6967], ["Mg", 0.5195, 0.296, 0.8961], ["O", 0.6644, 0.3303, 0.5775], ["O", 0.6734, 0.5694, 0.8097], ["Sr", 0.3173, 0.4677, 0.7712], ["Sr", 0.5296, 0.0161, 0.8767], ["O", 0.9864, 0.8919, 0.9137], ["O", 0.2851, 0.2588, 0.8043], ["O", 0.6167, 0.8467, 0.6932], ["Sr", 0.024, 0.6785, 0.6056], ["Sr", 0.8003, 0.1299, 0.6615], ["O", 0.0111, 0.5049, 0.9666], ["O", 0.5966, 0.1815, 0.9131], ["Sr", 0.3905, 0.8153, 0.672], ["Mg", 0.9157, 0.096, 0.7745], ["O", 0.3818, 0.8685, 0.834], ["O", 0.3058, 0.8591, 0.9022], ["O", 0.3661, 0.2824, 0.7465], ["O", 0.8069, 0.0211, 0.8105], ["O", 0.3529, 0.5514, 0.9193], ["Sr", 0.1158, 0.0795, 0.9478], ["Mg", 0.4902, 0.6027, 0.8901], ["O", 0.1763, 0.8446, 0.5763], ["Sr", 0.8566, 0.5, 0.6848], ["O", 0.4448, 0.1855, 0.8617], ["Sr", 0.6194, 0.464, 0.6083], ["Sr", 0.9148, 0.5623, 0.8246], ["Sr", 0.5152, 0.4764, 0.7078], ["O", 0.4922, 0.0038, 0.9668], ["Sr", 0.0949, 0.8687, 0.672], ["Sr", 0.0474, 0.2479, 0.8244], ["Sr", 0.3735, 0.0798, 0.7156], ["O", 0.5972, 0.5059, 0.9031], ["Sr", 0.9264, 0.9969, 0.6056], ["Mg", 0.5519, 0.2612, 0.6655], ["O", 0.0963, 0.6434, 0.7891], ["Sr", 0.7426, 0.7894, 0.7847], ["O", 0.501, 0.0074, 0.5785], ["Mg", 0.1806, 0.5002, 0.9442], ["Mg", 0.9855, 0.4567, 0.7699], ["O", 0.3443, 0.1826, 0.9699], ["Sr", 0.7959, 0.2484, 0.7297], ["Sr", 0.4657, 0.3909, 0.8368], ["O", 0.4802, 0.5007, 0.5773], ["O", 0.3028, 0.1815, 0.5766], ["Sr", 0.0983, 0.8036, 0.7509], ["O", 0.0278, 0.2759, 0.6294], ["O", 0.5208, 0.428, 0.6588], ["O", 0.3209, 0.6571, 0.576], ["O", 0.1159, 0.0044, 0.7118], ["O", 0.0486, 0.7983, 0.8507], ["O", 0.3766, 0.5356, 0.8575], ["Sr", 0.3195, 0.033, 0.6084], ["O", 0.3191, 0.6601, 0.9674], ["O", 0.6524, 0.8137, 0.9657], ["Sr", 0.4665, 0.8259, 0.9342], ["O", 0.9789, 0.5287, 0.7339], ["O", 0.8873, 0.1563, 0.5736], ["O", 0.6437, 0.3303, 0.9664], ["O", 0.1614, 0.8727, 0.968], ["Sr", 0.5017, 0.789, 0.7364], ["Sr", 0.6389, 0.7098, 0.6573], ["O", 0.7735, 0.3253, 0.7791], ["O", 0.0757, 0.9008, 0.6264], ["Sr", 0.0592, 0.7085, 0.9332], ["O", 0.3407, 0.2088, 0.9195], ["O", 0.7367, 0.0137, 0.753], ["O", 0.65, 0.6469, 0.745], ["O", 0.617, 0.2985, 0.7059], ["O", 0.7341, 0.3205, 0.6458], ["O", 0.725, 0.9304, 0.6331], ["Sr", 0.1275, 0.2325, 0.7243], ["Mg", 0.2437, 0.1284, 0.7736], ["O", 0.3994, 0.049, 0.665], ["Sr", 0.5205, 0.8226, 0.6028], ["Sr", 0.152, 0.3731, 0.8841], ["Sr", 0.2475, 0.0118, 0.8276], ["O", 0.8341, 0.711, 0.6837], ["O", 0.0858, 0.1329, 0.8628], ["Sr", 0.8252, 0.2787, 0.604], ["Sr", 0.8246, 0.3169, 0.9363], ["Mg", 0.165, 0.6046, 0.7147], ["Mg", 0.4749, 0.1497, 0.9456], ["O", 0.2962, 0.5167, 0.7191], ["O", 0.1823, 0.3375, 0.9661], ["O", 0.4536, 0.7395, 0.7868]]}, "definitions": "The barrier for holes is the channel's valence edge less the insulator's, and that for electrons is the insulator's conduction edge less the channel's. By our own rule, the glass's valence edge passes over one filled level for every 20 anions, which in oxides usually puts it 0.2 to 0.7 eV under the highest, and with nitrogen can put it further. Its conduction edge passes over up to as many empty levels that are spread over fewer than ten atoms.", "run_times": ["r²SCAN and HSE06 on the channel's crystal (8 atoms): 8 s on 16 vCPUs (Intel Xeon).", "melt, quench and vibrations of the glass with PET-MAD, 6 runs (110 atoms): 1,701 to 2,383 s each on 4 vCPUs (AMD EPYC).", "r²SCAN relaxation of the glass in the DFT code, 6 runs (110 atoms): 141 to 866 s each on 16 vCPUs (AMD EPYC, Intel Xeon).", "levels of the glass in the DFT code, once with HSE06 and twice with dielectric-dependent PBE0, 6 runs (110 atoms): 374 to 1,524 s each on 16 vCPUs (AMD EPYC, Intel Xeon).", "melt and quench of the insulator on the channel with PET-MAD, 10 runs (280 atoms): 1,104 to 1,965 s each on 16 vCPUs (AMD EPYC).", "r²SCAN relaxation of the stack in the DFT code, 10 runs (376 atoms): 377 to 716 s each on 16 vCPUs (Intel Xeon)."]}